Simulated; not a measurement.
{"formula": "Mo3Cr13", "space_group": "Amm2", "property": "relaxed structure and formation energy", "method": {"name": "r²SCAN", "program": "dft", "known_error": "On magnetic metals in our tests, it missed measured formation enthalpies by 0.08 eV per atom and volumes by 2% on average. Its competing phases and elements may have used any of our builds. Put on one zero, their energies agreed within 0.13 meV per atom in nine of ten, but about one magnetic run in fifty ended in another state."}, "notes": ["A learned potential took the relaxation's first steps, and DFT finished it. No distortion of lower symmetry was looked for, except any that an order of spins or orbitals brings, so the crystal may be unstable against one.", "The hull is built from a list of measured and predicted phases of these elements, in the same method. Most of those were relaxed by a learned potential and then loosely by DFT, which in a few left the potential's cell as it was.", "In our tests the cohesive energies of 22 transition metals missed by 0.4 eV per atom on average, and a compound carries its elements' errors in proportion.", "The states at the Fermi level are averaged over about 0.1 eV.", "A label such as Mo1 counts that element's sites, in the structure's order.", "The formation energy is relative to bcc Mo and antiferromagnetic bcc Cr.", "Our list of phases has no other structure of this formula, so none was compared.", "r²SCAN puts the magnetic metals Cr, Fe and Co too low in energy beside many of their compounds, so one that has been made can seem unstable, most of all where that element is among its competing phases. In our tests, the formation energies of CoSb, Co₂P, Zr₂Co, HfCo₂, FeGe, FeSi and Cr₃Si lay about 0.1 to 0.2 eV per atom above measured ones, but those of Pt's alloys with Cr or Fe (CrPt₃, FePt, FePt₃ and Fe₃Pt) lay about as far below.", "r²SCAN can give a metal moments that are too large, or that the real one lacks, and can choose the wrong order."], "structure": {"cell": {"a": 6.009, "b": 8.471, "c": 8.476}, "sites": [["Mo", "2a", 0, 0, 0], ["Mo", "4c", 0.2507, 0, 0.2517], ["Cr", "2a", 0, 0, 0.5018], ["Cr", "2b", 0.5, 0, -0.0009], ["Cr", "2b", 0.5, 0, 0.5027], ["Cr", "4c", 0.2513, 0, 0.7495], ["Cr", "4d", 0, 0.2486, 0.7506], ["Cr", "4e", 0.5, 0.249, 0.7509], ["Cr", "8f", 0.2512, 0.249, 0.5011]], "relaxed_in": "r²SCAN", "before_relaxation": {"source": "a calculated one from the Alexandria database", "space_group": "Amm2", "cell": {"a": 5.881, "b": 8.297, "c": 8.319}, "sites": [["Mo", "2a", 0, 0, 0], ["Mo", "4c", 0.2521, 0, 0.2594], ["Cr", "2a", 0, 0, 0.511], ["Cr", "2b", 0.5, 0, 0.0013], ["Cr", "2b", 0.5, 0, 0.5116], ["Cr", "4c", 0.253, 0, 0.7533], ["Cr", "4d", 0, 0.2459, 0.7549], ["Cr", "4e", 0.5, 0.245, 0.7561], ["Cr", "8f", 0.2527, 0.2479, 0.5069]]}}, "values": {"formation_energy_eV_per_atom": 0.085, "energy_above_hull_meV_per_atom": 85, "cohesive_energy_eV_per_atom": 3.8, "band_gap_eV": 0.0, "states_at_fermi_level_per_eV_per_atom": 0.19, "unenhanced_sommerfeld_coefficient_mJ_per_K2_per_mol_of_atoms": 0.44, "density_g_per_cm3": 7.42, "volume_Å3_per_atom": 13.48, "magnetic_order": "ferrimagnetic", "kind_of_order_is_decided_in_this_method": true, "net_moment_μB_per_formula_unit": 0.14, "dimensions_of_bonding": 3, "is_polar": true, "nearest_neighbours_Å": {"Cr–Cr": 2.57, "Mo–Cr": 2.6}, "neighbours": {"Mo1": "12 Cr (6 at 2.61 and 6 at 2.98 to 3.01 Å) and 2 Mo at 2.61 Å", "Mo2": "11 Cr (7 at 2.60 to 2.61 and 4 at 2.99 to 3.01 Å) and 3 Mo (1 at 2.61, 1 at 3.00 and 1 at 3.01 Å)", "Cr1, Cr3 and Cr6": "12 Cr (6 at 2.57 to 2.59 and 6 at 2.98 to 3.01 Å) and 2 Mo at 2.60 Å", "Cr2 and Cr5": "10 Cr (6 at 2.59 to 2.60 and 4 at 2.98 to 3.01 Å) and 4 Mo (2 at 2.61 and 2 at 2.98 to 3.01 Å)", "Cr4": "13 Cr (7 at 2.57 to 2.59 and 6 at 2.98 to 3.02 Å) and 1 Mo at 2.61 Å", "Cr7": "11 Cr (7 at 2.59 to 2.60 and 4 at 2.98 to 3.02 Å) and 3 Mo (1 at 2.61, 1 at 2.99 and 1 at 3.01 Å)"}, "lowest_mixture_of_other_formulas": [{"formula": "Cr", "share_of_atoms": 0.812}, {"formula": "Mo", "share_of_atoms": 0.188}], "energy_above_that_mixture_meV_per_atom": 85}, "notes_on_the_results": {"notes": ["It has no gap, as the valence and conduction bands overlap, by at least 0.58 eV."]}, "run_times": {"relaxation_and_ground_state": ["The learned potential PET-OMat, first guess at the structure, which DFT may not use (16 atoms): 9 s on 4 vCPUs (AMD EPYC).", "r²SCAN single point, 2 runs (16 atoms, 48 k-points, spin-polarised): 5.1 to 16 min each on 4 vCPUs (Intel Xeon).", "r²SCAN single point, 4 runs (16 atoms, spin-polarised, light settings): from 5.1 min (240 k-points) to 12 min (200 k-points) on 16 vCPUs, summing to 30 min.", "r²SCAN relaxation, 2 runs (16 atoms): 2.0 min (200 k-points, 5 steps) and 2.9 min (432 k-points, 4 steps) on 4 vCPUs (Intel Xeon).", "r²SCAN single point (16 atoms, 240 k-points, light settings): 29 s on 4 vCPUs (Intel Xeon).", "r²SCAN single point, 83 runs (spin-polarised): from 17 s (16 atoms, 240 k-points, light settings) to 6.4 min (32 atoms, 120 k-points, light settings) on 16 vCPUs, summing to 98 min.", "r²SCAN single point (16 atoms, 432 k-points): 33 s on 16 vCPUs (Intel Xeon).", "r²SCAN relaxation, 2 runs (16 atoms, spin-polarised): 38 s (192 k-points, 4 steps) and 57 s (200 k-points, 7 steps) on 16 vCPUs (Intel Xeon).", "r²SCAN single point with band energies, 3 runs (16 atoms, 392 k-points, spin-polarised): from 53 s (bands at 17 k-points) to 2.8 min (bands at 188 k-points) on 16 vCPUs (Intel Xeon), summing to 4.6 min.", "Together these used 38 vCPU-hours."]}}